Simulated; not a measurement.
{"formula": "YSc3In4", "space_group": "Pmma", "property": "orbital make-up of the electronic states", "method": {"name": "r²SCAN, with Löwdin's projections of the states", "program": "our DFT code", "known_error": "In our tests on 61 crystals, our DFT code and VASP agreed within 0.05 eV on a centre and 1 point on a share nine times in ten, but another choice of orbitals often changes a share by 10 to 60% of itself, and typically moves a centre by 0.1 eV, or by 0.3 for an early metal's d and 0.7 for a metal's p."}, "notes": ["Our DFT code projects the states on free atoms' orbitals, made orthogonal by Löwdin's method, and our own script averages over energy, so counts and shares are approximate.", "A shell's centre is the mean energy of the middle 80% of its filled states, over all its element's atoms, and its marks are the means around their 10% and 90% points. Its count includes its share of the bonds, so a formally empty shell has one too.", "Energies are from the Fermi level, and states are counted down to −17 eV. A shell may have gaps between its marks, so its centre is a mean and needn't be a level. Weight in a distant band can pull a mark far out, and the centre too.", "Densities of states are of both spins, and are converged to about 5%, except beside narrow peaks and in dips. Those at the Fermi level are averaged over about 0.1 eV, so beside a steep edge they take in its tail.", "The rest of the states lies in shells that aren't named, such as most elements' outer s, or in no orbital, as between the atoms. Most metals' empty p shells aren't projected on, so their neighbours' counts and shares take in part of that weight.", "The d shells of Y and Sc are wide enough to take in part of the neighbours' states, so their weight in the filled states and at the Fermi level can be too high.", "These states are calculated without spin–orbit coupling, which would split In 5p."], "caution": "The crystal's structure or ground state is in some doubt; see the notes after the results.", "structure": {"cell": {"a": 10.449, "b": 6.59, "c": 5.421}, "sites": [["Y", "2a", 0, 0, 0], ["Sc", "2b", 0, 0.5, 0], ["Sc", "2e", 0.25, 0, 0.3977], ["Sc", "2f", 0.25, 0.5, 0.377], ["In", "4h", 0, 0.2599, 0.5], ["In", "4k", 0.25, 0.2605, 0.8776]], "relaxed_in": "r²SCAN", "starting_structure": "a calculated one from the Alexandria database"}, "values": {"filled_shells": {"Y 4d": {"electrons_per_atom": 2.3, "centre_eV": -2.06, "lower_mark_eV": -5.7, "upper_mark_eV": -0.4}, "Sc 3d": {"electrons_per_atom": 1.9, "centre_eV": -1.51, "lower_mark_eV": -4.7, "upper_mark_eV": -0.3}, "In 5s": {"electrons_per_atom": 1.2, "centre_eV": -6.02, "lower_mark_eV": -8.0, "upper_mark_eV": -3.0}, "In 5p": {"electrons_per_atom": 2.4, "centre_eV": -2.58, "lower_mark_eV": -6.2, "upper_mark_eV": -0.8}}, "states_at_the_fermi_level_per_eV_per_atom": 0.41, "mean_states_per_eV_per_atom_in_ranges_from_the_fermi_level": {"−1.5 to 0 eV": 0.57, "−0.3 to 0 eV": 0.39, "0 to 0.3 eV": 0.51, "0 to 1.5 eV": 0.91}, "shares_at_the_fermi_level_percent": {"Sc 3d": 60, "Y 4d": 16, "In 5p": 15, "In 5s": 4, "the rest": 5}, "states_at_the_fermi_level_per_eV_per_atom_of_its_element": {"Y 4d": 0.52, "Sc 3d": 0.65, "In 5s": 0.036, "In 5p": 0.12}}, "ground_state": {"method": "r²SCAN", "program": "our DFT code", "energy_above_hull_meV_per_atom": 33, "magnetic_order": "antiferromagnetic", "kind_of_order_is_decided_in_this_method": false}, "notes_on_the_results": {"notes": ["Within 1.5 eV of the Fermi level the density of states, per eV and atom and averaged over about 0.1 eV, is highest (1.19) at the upper end of that range. Within 1.5 eV of the Fermi level it is lowest (0.39) at −0.05 eV.", "The remaining notes are on the crystal's structure and ground state.", "The magnetic order is undecided, since the lowest states are too close to rank with confidence. DFT often gives a metal weak moments that the real one lacks, so this one's may not be real."]}, "run_times": {"this_property": ["Our DFT code, r²SCAN single point with density of states (32 atoms, 96 k-points, 420-point k-mesh for the density of states, spin-polarised): 7.8 min on 16 vCPUs (AMD EPYC)."]}}